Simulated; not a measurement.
{"formula": "Mn(C2N3)2·3H2O", "space_group": "P2_1/c", "property": "a calculation that gave no result", "of": {"calculation": "magnetocrystalline anisotropy", "settings": {"functional": "r2SCAN", "self-consistent": false}}, "method": {"name": "magnetocrystalline anisotropy, for the crystal as relaxed in r²SCAN+rVV10", "program": "dft"}, "notes": ["The remaining notes are on the crystal's structure and ground state.", "Without a U, the gap in r²SCAN+rVV10 of a compound with moments on an open d shell can be several times too narrow.", "r²SCAN+rVV10 can choose the wrong magnetic order, or give one to a crystal that really has none."], "caution": "The crystal's structure or ground state is in some doubt; see the notes after the results.", "structure": {"cell": {"a": 7.406, "b": 11.062, "c": 12.046, "beta": 118.79}, "sites": [["Mn", "2a", 0, 0, 0], ["Mn", "2d", 0.5, 0, 0.5], ["C", "4e", 0.0696, 0.142, 0.3814], ["C", "4e", 0.1167, 0.1036, 0.7799], ["C", "4e", 0.1441, 0.2415, 0.6521], ["C", "4e", 0.2222, 0.6322, 0.1047], ["O", "4e", 0.339, 0.5422, 0.5885], ["O", "4e", 0.4784, 0.6602, 0.4449], ["O", "4e", 0.3847, 0.6017, 0.8216], ["N", "4e", 0.0448, 0.063, 0.8397], ["N", "4e", 0.1, 0.1709, 0.0907], ["N", "4e", 0.127, 0.6546, 0.1686], ["N", "4e", 0.2001, 0.1408, 0.714], ["N", "4e", 0.2474, 0.134, 0.4187], ["N", "4e", 0.3206, 0.6145, 0.0543], ["H", "4e", 0.3719, 0.6958, 0.3674], ["H", "4e", 0.3775, 0.598, 0.5397], ["H", "4e", 0.2358, 0.5907, 0.7709], ["H", "4e", 0.4015, 0.035, 0.0836], ["H", "4e", 0.5683, 0.0833, 0.7397], ["H", "4e", 0.5713, 0.7274, 0.4885]], "relaxed_in": "r²SCAN+rVV10", "starting_structure": "a measured one from the Crystallography Open Database"}, "ground_state": {"method": "r²SCAN+rVV10", "program": "dft", "energy_above_hull_meV_per_atom": 230, "magnetic_order": "antiferromagnetic"}, "notes_on_the_results": {"notes": ["The anisotropy is not settled, since the spins' response to spin–orbit coupling comes out unstable. An unstable response may be the method's fault, or the calculated collinear order may be no minimum.", "The remaining notes are on the crystal's structure and ground state.", "The crystal's relaxation moved far from the starting structure.", "Its volume ends 8% smaller than in the measured structure from which it began. The calculation leaves out thermal and zero-point expansion."]}, "run_times": {"this_calculation": ["r²SCAN single point with force-theorem magnetic anisotropy, stopped by an error, 2 runs (160 atoms, 6 k-points, spin-polarised): 19 to 23 min each on 16 vCPUs (AMD EPYC).", "r²SCAN single point with force-theorem magnetic anisotropy, stopped by an error (160 atoms, 6 k-points, spin-polarised): 20 min on 32 vCPUs (AMD EPYC).", "Together these used 22 vCPU-hours."]}}